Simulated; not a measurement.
{"film": "amorphous InGaZnO₄", "defect": "one added H", "method": "Plane-wave PAW DFT in VASP 6.6.1, with the potentials In_d, Ga_d_GW, Zn, O and H, at 450 eV, in a periodic amorphous cell of about 72 metal atoms, made self-consistent at the one k-point (¼, ¼, ¼). Each run begins with a rough one in PBEsol, which in a charged cell gives a BRMIX warning, as it starts from neutral atoms. Every run is a single point at a structure that r²SCAN relaxed in our DFT code, in a cell that a learned potential had quenched. A defect's structure is a minimum from a search about one site. It needn't be the lowest there, nor its charge the stable one. The cell has one defect for about 100 O, and a uniform background cancels any charge. Its O are matched to the perfect film's by the least movement, which also names any vacant site, and a distance from the defect is from the nearest of that site and its H. r²SCAN and LAK are meta-GGAs, and HSE06 is a screened hybrid. A shift is a core electron's binding energy, as XPS sees it, less its element's mean in the perfect cell. An initial-state shift has no hole, and is that of the depth of r²SCAN's 1s level, for the metals too. A shift with the hole comes from the cost in total energy of taking an electron from one atom's O 1s, In 3d, Ga 2p or Zn 2p shell and out of the cell, while the valence electrons relax, without spin, and the atoms and the other core electrons are held. That cost less the 1s level's depth is set against its mean over eight O, or two atoms of that metal, drawn at random from the perfect cell, and the difference is added to the initial-state shift. A defect's cell is aligned with the perfect one on the levels of the half of the atoms that lie furthest from the defect. The atoms described are any hydroxyl's O, the nearest metal to any H on metal and, where electrons are trapped, the nearby metal or pair of metals whose spheres gain most s electrons in r²SCAN. Beside an H, those must also match the metals that hold the electrons in our DFT code. If that leaves no O or no metal, the most changed one is added, which is that within 4 Å whose 1s level the defect moves most, up or down. In, Ga and Zn count as bonded to O within 2.65, 2.35 and 2.5 Å, and to H within 2.45, 2.2 and 2.25, and H to O within 1.3.", "film's_making": "The film is modelled by 8 cubic, periodic and stoichiometric cells of 168 atoms, with no surface and no hydrogen of their own. A learned potential cooled each from a melt, at 10 K/ps from 1,900 to 700 K, at no pressure. r²SCAN relaxed the cells to zero pressure, though a cube keeps a shear stress of about 1 GPa, and aged them: it put a vacancy (neutral, and +2) or a proton at each O, or a hydride beside each metal atom, relaxed, undid that and relaxed again, and kept any form that was over 0.04 eV lower with no O–O or metal–metal bond. A wider search can still find lower ones. A sputtered or ALD film isn't made so, and its structure may differ.", "known_errors": "An initial-state shift can have the wrong sign beside a defect: in our first 450 or so defects, r²SCAN's hole added 0.4 to 1.0 eV at a hydroxyl, and took 0.3 to 1.0 eV from a metal with trapped electrons, 0.2 ± 0.1 from a hydride's metal and 0.1 ± 0.2 from an O beside a vacancy. Beside a charged defect that was alone, with no free carriers, the shifts would be roughly 0.2 eV higher for each positive charge and lower for each negative one, which can be 100% of them, and that isn't added. The few drawn atoms leave the zero of the shifts with a hole unsure by about 0.04 eV, or 8% of a shift of 0.5 eV. In five defects' cells, a cutoff of 600 eV or four k-points moved r²SCAN's shifts by at most 0.01 eV, or 2% of their mean size. Between gases, such shifts were within about 5% of those of PySCF with all electrons, though each metal had only two or three gases. No larger cell was tried, and no second code has repeated a film.", "lab_check": "Against hydroxyls' measured O 1s shifts in eight crystalline hydroxides and oxyhydroxides, r²SCAN's were 14% (0.16 eV) off on average, mostly too small, which passes our bar of 25%. LAK's and HSE06's were 12% off. In amorphous InGaZnO₄, ZnGa₂O₄ and ZnAl₂O₄, seven separations of O 1s from a metal's line, less the same in that metal's own oxide, were 92% (0.23 eV) off in r²SCAN, which misses that bar, though the sources themselves scatter by 0.1 to 0.3 eV. The shifts of metal–metal bonds in GaSe and InSe had the right sign and were 33% too small, but are too few for a test. No shift at a vacancy or a hydride was checked.", "series": "XPS shifts: added H atoms in amorphous InGaZnO₄", "cell": {"name": "cell 4, site 130", "atoms_with_no_defect": "In24 Ga24 Zn24 O96", "side_Å": 12.96, "film's_density_g/cm³": 5.84}, "charge": "+1", "hydrogen_is": "a hydroxyl", "atoms_within_4_Å_of_the_defect_or_described_below,_by_their_numbers_in_this_cell,_xyz_in_Å": "H 168: 0.00 0.00 0.00; O 130: 0.46 -0.77 -0.43; O 83: -0.94 1.37 0.39; O 155: -1.87 -1.50 0.66; Ga 29: -0.84 -2.27 -0.71; Zn 70: 2.43 -0.74 -0.18; Zn 59: 0.43 -0.36 -2.64; Ga 32: -1.02 2.22 -1.23; O 96: 0.13 0.22 2.81; Ga 25: -1.28 -0.93 2.35; In 21: -2.87 0.44 0.30; Zn 66: -0.32 2.12 2.02; O 140: -2.27 0.98 -1.85; O 107: 2.28 -0.26 -2.26; O 120: -0.81 -1.86 -2.54; O 85: 0.57 2.80 -1.90; O 118: 2.72 -1.43 1.88; O 166: 3.56 0.77 0.33; O 160: -0.08 -3.65 0.26; O 91: -2.70 0.23 2.52; Ga 47: 1.76 -0.66 3.27; O 146: 1.03 3.46 1.56", "about_this_form": ["The film doesn't go back once this defect is undone, so its changes include a lasting rearrangement."], "atoms": [{"line": "O 1s of atom 130", "is": "a hydroxyl's O", "neighbours_(and_how_many_O_each_metal_has)": "Zn at 1.99 Å (5 O), Ga at 2.01 Å (5 O), Zn at 2.25 Å (4 O); H at 0.989 Å", "from_the_defect_Å": 0.99, "in_the_perfect_film": "Ga at 1.93 Å (4 O), Zn at 1.95 Å (5 O), Ga at 1.97 Å (5 O)", "moved_from_there_Å": 1.11, "initial-state_shift_in_r²SCAN_eV": 0.42, "of_which_the_change_from_the_perfect_film_eV": 0.98, "shift_with_the_hole_eV": {"r²SCAN": 1.06, "LAK": 1.15, "HSE06": 1.05}}, {"line": "Ga 2p of atom 25", "is": "the most changed metal within 4 Å", "neighbours": "O at 1.84, 1.86, 1.88 and 1.88 Å; nearest metal In at 2.93 Å", "from_the_defect_Å": 2.84, "in_the_perfect_film": "O at 1.93, 1.96, 1.96, 1.97 and 1.97 Å; nearest metal Ga at 2.91 Å", "moved_from_there_Å": 0.53, "initial-state_shift_in_r²SCAN_eV": 0.63, "of_which_the_change_from_the_perfect_film_eV": 0.47, "shift_with_the_hole_eV": {"r²SCAN": 0.61, "LAK": 0.6, "HSE06": 0.64}}], "other_atoms_within_4_Å": {"columns": "the atom (and its neighbours), its distance from the defect in Å, its initial-state shift in r²SCAN, and the change in that from the perfect film, in eV", "rows": ["O 83 (InGaZn) 1.70 0.10 0.40", "O 155 (InGa3) 2.49 0.23 0.49", "Ga 29 (5 O, was 4 O) 2.53 0.15 0.26", "Zn 70 (5 O) 2.54 -0.32 0.10", "Zn 59 (4 O, was 3 O) 2.69 0.37 -0.43", "Ga 32 (4 O) 2.74 0.21 0.18", "O 96 (Ga2Zn2) 2.82 1.05 0.46", "In 21 (6 O) 2.92 -0.03 0.15", "Zn 66 (4 O) 2.94 0.38 0.20", "O 140 (In2GaZn) 3.09 0.16 0.11", "O 107 (InZn3) 3.22 -0.09 -0.41", "O 120 (In2GaZn) 3.25 0.18 -0.19", "O 85 (Ga2Zn) 3.43 0.41 0.04", "O 118 (InGa2Zn) 3.60 0.47 0.14", "O 166 (InGaZn) 3.66 -0.04 0.14", "O 160 (InGaZn) 3.66 0.01 0.15", "O 91 (In2Ga) 3.69 0.01 0.48", "Ga 47 (4 O) 3.77 0.09 0.10", "O 146 (InGaZn2) 3.93 0.36 0.02"]}, "initial-state_shifts_in_r²SCAN_of_the_cell's_95_O_other_than_a_hydroxyl's": {"mean_change_from_the_perfect_film_of_the_12_within_4_Å_eV": 0.15, "greatest_eV": {"here": 1.12, "at_the_same_sites_in_the_perfect_film": 1.13}, "number_over_+0.8_eV": {"here": 4, "at_the_same_sites_in_the_perfect_film": 1}}, "rough_addition_to_the_shifts_beside_the_defect_if_it_were_alone,_with_no_background_or_free_carriers,_as_a_point_charge_in_the_film's_calculated_static_permittivity_eV": 0.2, "mean_seconds_for_one_hole_on_16_vCPUs,_with_the_last_two_starting_from_r²SCAN's_orbitals": {"the start in PBEsol": 288, "r²SCAN": 405, "LAK": 521, "HSE06": 2714}, "run_times": ["r²SCAN ground state, with core levels and field gradients, in VASP, 2 runs (168 to 169 atoms): 738 to 1,881 s each on 16 vCPUs (AMD EPYC, Intel Xeon).", "single points with a core hole in r²SCAN, then LAK, then HSE06, in VASP, 2 runs (169 atoms): 2,515 to 5,345 s each on 16 vCPUs (AMD EPYC, Intel Xeon).", "LAK ground state, with core levels and field gradients, in VASP (169 atoms): 571 s on 16 vCPUs (Intel Xeon).", "HSE06 ground state, with core levels and field gradients, in VASP (169 atoms): 3,872 s on 16 vCPUs (AMD EPYC)."]}